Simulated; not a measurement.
{"formula": "FrSmZnSe3", "space_group": "Cmcm", "property": "refractive index and optical absorption", "method": {"name": "r²SCAN+rVV10 by independent particles, moved to HSE06's gap, without excitons, local fields, phonons or spin–orbit coupling", "program": "our DFT code", "known_error": "We have no test with 4f electrons held in the core, and in our tests on 54 other crystals with direct gaps over 1.2 eV, it missed the refractive index measured below the gap by 3% on average."}, "notes": ["The 4f electrons of Sm are held in the core, so every transition from or to them is missing, and the real crystal can absorb light below these onsets.", "The onsets share the error of HSE06's gap. In our tests on six semiconductors with 4f electrons in the core, HSE06's gap was narrower than the measured one, mostly an edge of absorption, by 0.35 eV on average and by up to 0.6.", "The remaining notes are on the crystal's structure and ground state.", "Nearly all the compounds of Fr from which the hull is built are copies of like elements' compounds, so a missing competing phase is likelier than usual.", "Sm is calculated as trivalent, with its 4f electrons held in the core, so their moment and levels are left out. Its PAW file is pslibrary's, regenerated with an added f projector that was set by agreement with VASP.", "Sm's empty 4f level may really lie below the conduction band, and narrow the gap.", "The gap in r²SCAN+rVV10 is usually too narrow, unless a real 4f level lies inside it.", "With spin–orbit coupling a gap in r²SCAN+rVV10 is usually too narrow, so it needn't be nearer the real one than the gap without.", "The ground state's values with spin–orbit coupling are our DFT code's without it, plus the changes that VASP finds in r²SCAN, since our DFT code can't add it with our PAW files that hold 4f electrons in the core."], "caution": "Some of these results are doubtful; see the notes after them.", "structure": {"cell": {"a": 4.193, "b": 16.105, "c": 11.097}, "sites": [["Fr", "4c", 0, 0.2602, 0.25], ["Sm", "4a", 0, 0, 0], ["Zn", "4c", 0, 0.5409, 0.25], ["Se", "4c", 0, 0.9477, 0.25], ["Se", "8f", 0, 0.3815, 0.5621]], "relaxed_in": "r²SCAN+rVV10", "starting_structure": "a guess, made by putting other elements into another crystal's structure, with its cell estimated from like compounds, by learned potentials and a fit to DFT's volumes"}, "values": {"refractive_index_at_long_wavelengths": 2.31, "electronic_permittivity": 5.35, "refractive_index_at_589_nm": 2.45, "refractive_index_at_589_nm_by_polarisation": {"along a": 2.5, "along b": 2.36, "along c": 2.5}, "birefringence_at_long_wavelengths": 0.114, "birefringence_at_589_nm": 0.147, "abbe_number": 12, "onset_of_direct_absorption_at_1_per_μm_eV": 3.05, "onset_above_band_gap_eV": 0.15, "onset_of_direct_absorption_at_10_per_μm_eV": 3.55, "direct_absorption_at_589_nm_per_μm": 0, "efficiency_of_an_ideal_solar_cell_0.5_μm_thick_by_direct_absorption_percent": 3.8}, "ground_state": {"method": "r²SCAN+rVV10", "program": "our DFT code", "energy_above_hull_meV_per_atom": 0, "magnetic_order_without_4f_moments": "none"}, "notes_on_the_results": {"notes": ["Every transition is moved up by 0.50 eV, which makes the least direct gap 2.91 eV, as in HSE06. That is also its band gap.", "The transition across r²SCAN+rVV10's least direct gap, at Γ, is weak: its Kane energy 2|p|²/m is 0.22 eV, as a mean over polarisations (0.66 along a, 0.00 along b and 0.00 along c). The first transition at that point whose mean Kane energy is 1 eV or more lies 0.13 eV higher.", "Some polarisation reaches 1 per μm at 3.04 eV, and at 3.12 eV all of them do, a spread of 0.09 eV. By axis, it is first reached at 3.04 eV along a, 3.12 eV along b and 3.06 eV along c.", "Up to 10 eV, the mean ε₂, smoothed by 0.1 eV, has peaks of 7.0 at 4.5 eV, 6.9 at 5.3 eV and 7.5 at 6.5 eV.", "Sunlight (AM1.5G) offers 2.4 mA/cm² above the band gap of 2.91 eV, of which a film 500 nm thick on a mirror, with no reflection at its front, absorbs 1.6. With only the radiative loss of a perfect absorber with that gap, a film's efficiency would be 3.8%.", "Spin–orbit coupling, which is left out, narrows the least direct gap by an estimated 0.12 eV, and may move the onsets by as much.", "The remaining notes are on the crystal's structure and ground state.", "The ground state's band edges weren't searched for again with spin–orbit coupling, so its gap with that may be too wide."]}, "run_times": {"this_property": ["Our DFT code, HSE06 single point with band energies (12 atoms, 24 k-points, bands at 2 k-points): 73 s on 32 vCPUs (AMD EPYC).", "Our DFT code, r²SCAN+rVV10 single point with independent-particle optics, 2 runs (12 atoms, 81 k-points): 56 s (1 k-point for the optics, 34 empty bands) and 14 min (76 empty bands, k·p interpolation between the k-points) on 4 vCPUs (Intel Xeon).", "Together these used 97 vCPU-minutes."]}}